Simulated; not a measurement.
{"formula": "C16H10I2O2", "space_group": "C2/c", "property": "band gap", "method": {"name": "HSE06, without phonons or spin–orbit coupling, but for the values that name the coupling", "program": "dft", "known_error": ""}, "notes": ["The change that spin–orbit coupling makes to the gap is from HSE06 made self-consistent with it.", "Coordinates of k are in the reciprocal axes of the conventional cell."], "values": {"band_gap_eV": 3.17, "gap_type": "direct", "valence_top_at": "zone-boundary point k = (1, 0, 0)", "conduction_bottom_at": "zone-boundary point k = (1, 0, 0)", "least_direct_gap_eV": 3.17, "band_gap_with_spin_orbit_eV": 3.08, "least_direct_gap_with_spin_orbit_eV": 3.08}, "structure": {"cell": {"a": 14.956, "b": 7.084, "c": 14.028, "beta": 92.09}, "sites": [["C", "8f", 0.0159, 0.0661, 0.2949], ["C", "8f", 0.027, 0.2431, 0.354], ["C", "8f", 0.1181, 0.3116, 0.377], ["C", "8f", 0.1327, 0.4254, 0.4577], ["C", "8f", 0.1889, 0.2702, 0.318], ["C", "8f", 0.2171, 0.4987, 0.4785], ["C", "8f", 0.213, 0.0397, 0.5814], ["C", "8f", 0.2271, 0.1543, 0.6612], ["H", "8f", 0.0783, 0.4535, 0.5046], ["H", "8f", 0.1471, 0.0187, 0.0654], ["H", "8f", 0.1775, 0.1828, 0.2553], ["H", "8f", 0.1722, 0.1863, 0.707], ["H", "8f", 0.2283, 0.4154, 0.0418], ["O", "8f", 0.0401, 0.3191, 0.1172], ["I", "8f", 0.0483, 0.1758, 0.8749]], "relaxed_in": "r²SCAN+rVV10", "starting_structure": "a measured one from the Crystallography Open Database"}, "ground_state": {"method": "r²SCAN+rVV10", "program": "dft", "energy_above_hull_meV_per_atom": 271, "band_gap_eV": 2.32, "band_gap_with_spin_orbit_eV": 2.27, "magnetic_order": "none"}, "notes_on_the_results": {"notes": ["The remaining notes are on the crystal's structure and ground state.", "Its volume ends 6% smaller than in the measured structure from which it began. The calculation leaves out thermal and zero-point expansion."]}, "run_times": {"this_property": ["HSE06 single point with band energies (60 atoms, 18 k-points, bands at 4 k-points): 57 s on 32 vCPUs (Intel Xeon).", "HSE06 single point with band energies (60 atoms, 9 k-points, bands at 1 k-point): 15 s on 16 vCPUs (AMD EPYC).", "HSE06+SOC single point with band energies (60 atoms, 9 k-points, bands at 1 k-point): 5.3 min on 32 vCPUs (Intel Xeon).", "Together these used 3.4 vCPU-hours."]}}